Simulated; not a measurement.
{"formula": "ZnSe", "space_group": "R3m", "property": "Bader charges", "method": {"name": "r²SCAN, with Bader's analysis of the density", "program": "our DFT code", "known_error": "In our tests on over 100 crystals, our DFT code's and VASP's mean charges of an element differed by 0.01 e in the median, and by about 0.3 e at most, in perchlorates, where our DFT code's match a calculation with all the electrons."}, "notes": ["A Bader charge is not an oxidation state: in a salt it's usually smaller, and in an alloy it also counts how the atoms share the space.", "Our own script averages the atoms' charges, and gives any maximum of the density on a bond between two like atoms of a non-metal or metalloid to those atoms.", "The remaining notes are on the crystal's structure and ground state.", "The gap in r²SCAN is typically 20 to 30% too narrow, by our tests."], "structure": {"cell": {"a": 4.004, "c": 58.965}, "sites": [["Zn", "3a", 0, 0, 0], ["Zn", "3a", 0, 0, 0.1112], ["Zn", "3a", 0, 0, 0.2224], ["Zn", "3a", 0, 0, 0.3889], ["Zn", "3a", 0, 0, 0.6112], ["Zn", "3a", 0, 0, 0.8334], ["Se", "3a", 0, 0, 0.0416], ["Se", "3a", 0, 0, 0.1528], ["Se", "3a", 0, 0, 0.264], ["Se", "3a", 0, 0, 0.4306], ["Se", "3a", 0, 0, 0.6528], ["Se", "3a", 0, 0, 0.8751]], "relaxed_in": "r²SCAN", "starting_structure": "a calculated one from the Alexandria database"}, "values": {"mean_charges_e": {"Zn": 0.83, "Se": -0.83}, "mean_basin_volumes_Å3": {"Zn": 14.6, "Se": 30.8}}, "ground_state": {"method": "r²SCAN", "program": "our DFT code", "energy_above_hull_meV_per_atom": 0, "magnetic_order": "none"}, "run_times": {"this_property": ["Our DFT code, r²SCAN single point with Bader charges (12 atoms, 196 k-points): 37 s on 4 vCPUs (AMD EPYC)."]}}